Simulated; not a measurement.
{"material": "amorphous SiO₂/largely crystalline HfO₂ with an oxide layer of 75% Zr and 25% La", "family": "dipole layers between amorphous silica and largely crystalline hafnia", "design": {"dopant": "La", "codopant": "Zr", "share": 75}, "added_cations_1e14_per_cm2": {"La": 1.81, "Zr": 5.44}, "method": "Learned potentials made this structure. NEP89 quenched the two films, and PET-MAD relaxed them, and then, with every mass set to 25 u, melted the middle of the stack at 5000 K, held it at 3200 K for 4.5 ps, cooled it to 1400 K in 9 ps and then to 100 K, and relaxed it. r²SCAN at 500 eV (PAW, Γ point, dipole correction) then relaxed it for up to 12 steps, towards 0.12 eV/Å. Atoms tagged 0 stayed where the potentials put them, and those tagged 2 moved as one body. The undoped stacks' and crystalline oxides' values were calculated beforehand in the DFT code, with the same PAW files. A threshold shift is the vacuum step of a blank, which is the same stack with a layer of HfO₂, less this stack's.", "check_against_measurements": "This method missed its check: for six elements, differences between mean shifts were 0.32 V off, where 0.25 was allowed and predicting no change gives 0.44. That supports a large change's direction, and not its size. The other quantities are unchecked. No measured shift was compared for Zr.", "limits": "There is no silicon channel, gate metal or fixed charge, and the layer was put at the interface by hand. The potentials have no explicit long-range electrostatics. PET-MAD's energies favour large dipoles more than r²SCAN's do, so it probably exaggerates differences between layers. The slab's free faces can set its gap. The melt's height is fixed by an assumed volume for each oxide, which the added thickness mostly repeats.", "note": "This is one small glass. Its step scatters from glass to glass by 0.6 to 1.2 V, depending on the layer, so only the mean of many is a prediction. A state's shares are as the DFT code divides it among the atoms, and another division would give other shares.", "zero_of_the_shifts": "The blank only adds HfO₂ to HfO₂, which should shift nothing, yet its vacuum step lies 0.26 ± 0.05 V from that of the stack with no layer, for an unknown cause. So the zero of these shifts is unsure by about that much, and those from the blank were mostly more negative than the measured ones. This layer's mean shift is negative from the blank and positive from the stack with no layer, so the calculation doesn't show which way it moves a threshold.", "threshold_shift_of_all_cells_V": {"mean": -0.254, "standard_error": 0.067, "cells": 128, "mean_from_the_stack_with_no_layer": 0.01}, "r2SCAN": {"vacuum_step_hafnia_less_silica_eV": -2.126, "slab_gap_eV": 4.081, "highest_filled_state_shares": {"O": 0.94, "Si": 0.02, "Hf": 0.01, "Zr": 0.01, "La": 0.03}, "lowest_empty_state_shares": {"O": 0.36, "Si": 0.0, "Hf": 0.16, "Zr": 0.47, "La": 0.01}, "threshold_shift_V": 0.198, "largest_force_left_eV_per_angstrom": 0.306, "dopants": {"La": {"effective_coordination_number": 5.63, "oxygen_bond_angstrom": 2.439, "share_of_its_oxygens_on_Si": 0.27, "share_of_its_oxygens_on_Hf": 0.55}, "Zr": {"effective_coordination_number": 5.06, "oxygen_bond_angstrom": 2.061, "share_of_its_oxygens_on_Si": 0.26, "share_of_its_oxygens_on_Hf": 0.63}}, "Si_O_Si_bridges": 43, "oxygens_on_one_Si": 10, "O_O_bonds": 0}, "structure_from_the_learned_potentials": {"cell_angstrom": [10.5, 10.5, 29.0], "elements": "O O O O Si O O Si Si Si O O Si O O O O Si Si O O O O O Si Si O Si O O O O O Si Si Si O Si Si Si Si O O O O O O Si O O O O O O O O O O Si Si Si O O Si O O Si O O O Si O O O O O Hf O O Hf O O O O Hf O O O O O O O Hf O Hf O Hf O O Hf O O Hf Hf Hf Hf O Hf Hf O O Hf O O Hf O O O O O O Hf Hf O Hf O O O O O Hf Hf Hf O O Hf O Hf O O Hf O O O O O Zr O O Zr O Zr O Zr O O O O La Zr Zr La O O O O O", "tags": "10110100000110001001000101100101011111111000110110010101111011101001000121111222212212211111221112221112111221121212212121112112121222221221122211111111111111111111111", "positions_angstrom": [[2.521, 6.844, 10.078], [8.428, 9.501, 7.303], [1.16, 2.642, 9.558], [3.946, 6.536, 12.251], [6.46, 1.243, 5.826], [7.087, 6.822, 11.714], [7.334, 5.438, 5.544], [0.918, 10.482, 6.341], [5.293, 10.36, 8.071], [8.407, 6.592, 6.002], [3.147, 2.494, 5.91], [8.875, 5.027, 12.379], [6.527, 8.07, 10.85], [2.041, 4.934, 5.88], [6.105, 4.55, 7.793], [6.341, 0.931, 7.419], [5.226, 0.021, 9.668], [0.314, 2.493, 8.153], [7.405, 8.448, 7.998], [1.986, 9.976, 10.076], [0.814, 1.424, 7.063], [8.409, 8.034, 5.171], [5.873, 8.886, 7.61], [4.651, 5.339, 9.886], [0.693, 5.272, 6.747], [6.248, 0.355, 10.89], [5.75, 1.512, 11.89], [3.574, 0.929, 5.955], [9.287, 2.164, 8.546], [5.13, 2.908, 9.863], [3.861, 0.274, 7.43], [3.232, 9.923, 12.558], [2.281, 0.068, 5.443], [0.71, 9.491, 9.169], [7.371, 2.341, 16.865], [10.42, 5.293, 11.968], [6.552, 4.129, 11.734], [1.033, 6.629, 9.516], [9.091, 1.238, 9.87], [7.296, 5.374, 12.442], [1.936, 10.341, 11.682], [7.872, 6.982, 7.494], [10.147, 10.115, 5.392], [5.003, 0.852, 5.157], [6.502, 9.464, 11.711], [0.248, 8.025, 9.613], [0.218, 3.897, 7.412], [5.327, 3.054, 11.515], [1.727, 1.457, 11.86], [9.927, 5.966, 5.976], [1.153, 6.205, 7.975], [5.043, 7.806, 10.28], [7.592, 0.254, 5.166], [0.581, 9.604, 12.253], [3.555, 4.084, 7.92], [7.588, 0.863, 10.162], [7.338, 3.619, 15.956], [5.865, 9.996, 14.725], [0.755, 2.544, 11.162], [6.264, 4.364, 6.162], [4.01, 6.609, 10.655], [9.98, 10.441, 9.553], [0.114, 5.621, 10.386], [4.898, 4.13, 8.834], [9.711, 2.018, 11.156], [6.743, 2.852, 5.712], [3.355, 4.049, 6.295], [0.788, 3.894, 12.089], [0.94, 9.397, 7.545], [4.732, 4.597, 5.606], [8.635, 9.6, 5.694], [7.521, 8.387, 9.605], [4.647, 9.445, 22.028], [0.501, 9.722, 18.626], [5.895, 0.62, 19.927], [8.521, 5.912, 18.13], [9.984, 4.116, 18.697], [7.416, 0.699, 23.788], [2.118, 9.443, 21.822], [0.876, 2.445, 23.41], [7.416, 7.701, 23.799], [6.69, 5.537, 13.975], [7.416, 4.194, 23.794], [4.972, 4.199, 23.836], [4.337, 4.307, 17.982], [4.972, 7.693, 23.839], [4.651, 2.447, 22.023], [0.468, 5.929, 18.271], [0.36, 2.106, 18.868], [8.502, 7.76, 20.14], [3.429, 4.25, 20.194], [3.48, 2.19, 18.147], [6.121, 2.446, 23.417], [9.894, 9.445, 22.031], [4.996, 7.609, 17.437], [8.42, 2.603, 18.164], [7.065, 2.409, 19.781], [4.974, 0.698, 23.839], [7.367, 5.954, 21.839], [6.119, 9.445, 23.42], [2.183, 4.14, 18.078], [3.295, 7.658, 20.248], [9.627, 0.687, 18.039], [0.871, 5.946, 23.413], [2.128, 2.685, 19.697], [2.109, 9.194, 19.829], [0.798, 4.269, 20.209], [3.533, 7.695, 22.308], [6.115, 5.946, 23.42], [8.517, 9.305, 17.957], [4.152, 3.882, 16.095], [8.78, 7.697, 22.321], [0.446, 0.678, 16.477], [7.366, 9.447, 21.835], [7.086, 5.854, 19.556], [4.65, 5.948, 22.02], [10.228, 4.199, 23.841], [1.85, 4.911, 15.042], [2.169, 7.699, 23.786], [8.466, 4.156, 20.176], [9.896, 5.949, 22.027], [2.099, 5.882, 19.644], [7.164, 9.371, 19.59], [3.064, 0.631, 20.103], [3.536, 4.197, 22.305], [5.893, 9.599, 17.742], [5.943, 5.685, 17.547], [2.122, 2.448, 21.822], [6.767, 7.614, 16.213], [2.169, 4.192, 23.779], [7.406, 9.487, 15.786], [3.538, 0.696, 22.305], [8.784, 4.198, 22.32], [10.229, 0.697, 23.839], [9.898, 2.449, 22.027], [0.874, 9.443, 23.412], [0.81, 7.608, 19.979], [8.786, 0.697, 22.317], [2.169, 0.694, 23.776], [8.499, 0.647, 19.969], [9.904, 7.714, 18.567], [2.12, 5.952, 21.826], [10.227, 7.694, 23.843], [7.371, 2.451, 21.833], [10.364, 3.922, 16.692], [3.161, 0.316, 15.761], [0.479, 5.755, 16.118], [0.421, 7.866, 16.737], [9.246, 6.174, 15.259], [7.456, 5.68, 15.873], [3.554, 6.246, 18.124], [4.526, 0.52, 18.422], [8.053, 0.928, 16.418], [1.624, 9.57, 16.554], [4.049, 7.941, 15.685], [0.41, 6.545, 12.885], [3.201, 9.354, 18.069], [1.669, 8.846, 14.662], [2.038, 2.754, 16.078], [0.028, 8.379, 13.643], [3.948, 9.55, 14.412], [3.989, 5.164, 13.968], [6.032, 2.061, 17.762], [5.974, 4.094, 19.535], [8.885, 9.074, 14.565], [4.134, 3.492, 12.477], [6.057, 7.624, 19.39]]}, "structure_after_r2SCAN": {"cell_angstrom": [10.5, 10.5, 29.0], "elements": "O O O O Si O O Si Si Si O O Si O O O O Si Si O O O O O Si Si O Si O O O O O Si Si Si O Si Si Si Si O O O O O O Si O O O O O O O O O O Si Si Si O O Si O O Si O O O Si O O O O O Hf O O Hf O O O O Hf O O O O O O O Hf O Hf O Hf O O Hf O O Hf Hf Hf Hf O Hf Hf O O Hf O O Hf O O O O O O Hf Hf O Hf O O O O O Hf Hf Hf O O Hf O Hf O O Hf O O O O O Zr O O Zr O Zr O Zr O O O O La Zr Zr La O O O O O", "tags": "10110100000110001001000101100101011111111000110110010101111011101001000121111222212212211111221112221112111221121212212121112112121222221221122211111111111111111111111", "positions_angstrom": [[2.53, 6.779, 10.213], [8.428, 9.501, 7.303], [1.21, 2.521, 9.522], [4.106, 6.733, 12.376], [6.46, 1.243, 5.826], [7.079, 6.639, 11.626], [7.334, 5.438, 5.544], [0.918, 10.482, 6.341], [5.293, 10.36, 8.071], [8.407, 6.592, 6.002], [3.147, 2.494, 5.91], [8.926, 4.845, 12.107], [6.575, 7.944, 10.802], [2.041, 4.934, 5.88], [6.105, 4.55, 7.793], [6.341, 0.931, 7.419], [5.222, -0.06, 9.669], [0.314, 2.493, 8.153], [7.405, 8.448, 7.998], [2.038, 9.889, 9.99], [0.814, 1.424, 7.063], [8.409, 8.034, 5.171], [5.873, 8.886, 7.61], [4.62, 5.248, 9.994], [0.693, 5.272, 6.747], [6.279, 0.226, 10.86], [5.773, 1.404, 11.824], [3.574, 0.929, 5.955], [9.287, 2.164, 8.546], [5.124, 2.785, 9.687], [3.861, 0.274, 7.43], [3.367, 9.716, 12.4], [2.281, 0.068, 5.443], [0.719, 9.42, 9.148], [7.595, 1.393, 16.385], [10.486, 5.036, 11.803], [6.679, 3.916, 11.36], [1.084, 6.57, 9.52], [9.103, 1.157, 9.821], [7.348, 5.118, 12.184], [2.046, 10.184, 11.597], [7.872, 6.982, 7.494], [10.147, 10.115, 5.392], [5.003, 0.852, 5.157], [6.517, 9.328, 11.677], [0.282, 7.956, 9.65], [0.218, 3.897, 7.412], [5.391, 2.908, 11.308], [1.832, 1.292, 11.83], [9.927, 5.966, 5.976], [1.153, 6.205, 7.975], [5.089, 7.712, 10.209], [7.592, 0.254, 5.166], [0.704, 9.46, 12.191], [3.555, 4.084, 7.92], [7.61, 0.749, 10.127], [7.536, 2.675, 15.48], [6.001, 8.997, 14.365], [0.826, 2.334, 11.106], [6.264, 4.364, 6.162], [4.048, 6.581, 10.728], [9.983, 10.36, 9.504], [0.186, 5.461, 10.263], [4.898, 4.13, 8.834], [9.776, 1.838, 11.137], [6.743, 2.852, 5.712], [3.355, 4.049, 6.295], [0.855, 3.684, 11.992], [0.94, 9.397, 7.545], [4.732, 4.597, 5.606], [8.635, 9.6, 5.694], [7.575, 8.336, 9.597], [4.878, 8.445, 21.561], [0.77, 8.759, 18.163], [6.1, -0.348, 19.428], [8.713, 4.937, 17.664], [10.208, 3.133, 18.216], [7.647, -0.301, 23.321], [2.349, 8.444, 21.355], [1.107, 1.446, 22.943], [7.646, 6.701, 23.332], [6.725, 5.004, 13.695], [7.646, 3.194, 23.327], [5.203, 3.2, 23.369], [4.552, 3.333, 17.58], [5.203, 6.694, 23.372], [4.882, 1.448, 21.556], [0.658, 4.966, 17.794], [0.585, 1.129, 18.388], [8.756, 6.784, 19.674], [3.642, 3.264, 19.74], [3.743, 1.288, 17.715], [6.352, 1.446, 22.95], [10.125, 8.445, 21.564], [5.168, 6.67, 17.112], [8.637, 1.642, 17.69], [7.276, 1.396, 19.308], [5.205, -0.302, 23.372], [7.598, 4.954, 21.372], [6.35, 8.445, 22.953], [2.372, 3.163, 17.64], [3.518, 6.648, 19.807], [9.88, -0.274, 17.526], [1.101, 4.946, 22.946], [2.339, 1.693, 19.232], [2.347, 8.197, 19.386], [1.011, 3.279, 19.746], [3.764, 6.696, 21.841], [6.346, 4.947, 22.953], [8.761, 8.354, 17.512], [4.358, 3.058, 15.659], [9.011, 6.698, 21.854], [0.72, -0.306, 16.004], [7.596, 8.447, 21.368], [7.307, 4.858, 19.112], [4.881, 4.948, 21.553], [10.459, 3.2, 23.374], [2.017, 4.047, 14.622], [2.4, 6.699, 23.319], [8.699, 3.18, 19.714], [10.127, 4.949, 21.56], [2.29, 4.891, 19.18], [7.389, 8.423, 19.142], [3.272, -0.352, 19.601], [3.767, 3.197, 21.838], [6.159, 8.656, 17.308], [6.132, 4.716, 17.209], [2.353, 1.448, 21.355], [6.934, 6.666, 15.924], [2.4, 3.193, 23.312], [7.499, 8.545, 15.493], [3.768, -0.304, 21.838], [9.014, 3.198, 21.853], [10.46, -0.303, 23.372], [10.129, 1.45, 21.56], [1.105, 8.444, 22.945], [1.034, 6.628, 19.509], [9.017, -0.303, 21.85], [2.4, -0.306, 23.309], [8.732, -0.326, 19.514], [10.136, 6.767, 18.097], [2.35, 4.952, 21.359], [10.458, 6.694, 23.376], [7.602, 1.452, 21.366], [10.598, 2.945, 16.218], [3.591, -0.669, 15.638], [0.589, 4.845, 15.641], [0.676, 6.939, 16.233], [9.34, 5.171, 14.861], [7.597, 4.734, 15.534], [3.742, 5.257, 17.7], [4.708, -0.445, 17.843], [8.289, -0.02, 15.96], [1.991, 8.64, 16.194], [4.205, 6.95, 15.327], [0.573, 6.174, 12.78], [3.53, 8.246, 17.707], [2.024, 8.159, 14.263], [2.277, 1.873, 15.586], [0.236, 8.012, 13.395], [4.155, 8.538, 13.859], [4.083, 4.803, 13.928], [6.255, 1.09, 17.265], [6.199, 3.086, 19.116], [9.017, 8.235, 14.305], [4.198, 3.439, 12.208], [6.295, 6.668, 18.986]]}, "run_times": ["melt and quench of 2 cells with the learned potential PET-MAD, 64 runs (167 atoms): 2,457 to 5,868 s each on 4 vCPUs (AMD EPYC, Intel Xeon).", "r²SCAN relaxation, 128 runs (167 atoms): 83 to 925 s each on 16 vCPUs (AMD EPYC, Intel Xeon).", "HSE06 single point, 4 runs (167 atoms): 431 to 597 s each on 16 vCPUs (AMD EPYC)."]}